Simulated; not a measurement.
{"formula": "C13H11FeNO", "space_group": "P-1", "property": "refractive index and optical absorption", "method": {"name": "r²SCAN+rVV10 by independent particles, moved to HSE06's gap, without excitons, local fields, phonons or spin–orbit coupling", "program": "dft"}, "notes": ["The onsets rest on HSE06's gap, which is too narrow in such crystals, and leave out excitons, which lower a real edge and so take back much of that error, or reverse it. In our two tests, that gap lay 0.3 and 0.4 eV above the measured edge of absorption.", "Coordinates of k are in the reciprocal axes of the conventional cell.", "The remaining notes are on the crystal's structure and ground state.", "In a crystal of molecules, the gap in r²SCAN+rVV10 was typically 35 to 45% narrower than by G₀W₀ in our tests."], "caution": "Some of these results are doubtful; see the notes after them.", "values": {"refractive_index_at_long_wavelengths": 1.8, "electronic_permittivity": 3.24, "refractive_index_at_589_nm": 1.84, "refractive_index_at_589_nm_by_polarisation": {"at 35° from a": 1.77, "at 45° from c": 1.82, "at 28° from b": 1.92}, "birefringence_at_long_wavelengths": 0.124, "birefringence_at_589_nm": 0.15, "abbe_number": 30, "onset_of_direct_absorption_at_1_per_μm_eV": 4.21, "onset_above_band_gap_eV": 0.01, "onset_of_direct_absorption_at_10_per_μm_eV": 4.29, "direct_absorption_at_589_nm_per_μm": 0, "efficiency_of_an_ideal_solar_cell_0.5_μm_thick_by_direct_absorption_percent": 0.0}, "structure": {"cell": {"a": 5.645, "b": 6.819, "c": 13.834, "alpha": 96.8, "beta": 99.26, "gamma": 105.46}, "sites": [["N", "2i", 0.1572, 0.3093, 0.026], ["H", "2i", -0.027, 0.2348, 0.6676], ["H", "2i", 0.0394, 0.8276, 0.7156], ["H", "2i", 0.1197, 0.6214, 0.5689], ["H", "2i", 0.114, 0.8637, 0.5394], ["H", "2i", 0.143, 0.9282, 0.2069], ["H", "2i", 0.1531, 0.4285, 0.8593], ["H", "2i", 0.1718, 1.0046, 0.9091], ["H", "2i", 0.2164, 0.5069, 0.2936], ["H", "2i", 0.2638, 0.7122, 0.4706], ["H", "2i", 0.3253, 0.8395, 0.0453], ["H", "2i", 0.3577, 0.2779, 0.5733], ["Fe", "2i", 0.4182, 0.1949, 0.7692], ["C", "2i", 0.165, 0.3225, 0.6999], ["C", "2i", 0.2285, 0.8943, 0.758], ["C", "2i", 0.2277, 0.7569, 0.5436], ["C", "2i", 0.2581, 0.4206, 0.8008], ["C", "2i", 0.3027, 0.3946, 0.0977], ["C", "2i", 0.2982, 0.9885, 0.8598], ["C", "2i", 0.3377, 0.9722, 0.2013], ["C", "2i", 0.3705, 0.3424, 0.6501], ["C", "2i", 0.4052, 0.5478, 0.2804], ["C", "2i", 0.4354, 0.9287, 0.1156], ["C", "2i", 0.4547, 0.9163, 0.7195], ["C", "2i", 0.4739, 0.4975, 0.1866], ["C", "2i", 0.4713, 0.8538, 0.6164], ["O", "2i", 0.3249, 0.1229, 0.4084]], "relaxed_in": "r²SCAN+rVV10", "starting_structure": "a measured one from the Crystallography Open Database"}, "ground_state": {"method": "r²SCAN+rVV10", "program": "dft", "energy_above_hull_meV_per_atom": 240, "magnetic_order": "none"}, "notes_on_the_results": {"notes": ["The shift to HSE06's gap, of 1.55 eV, is probably set by d or f levels. It would then be false for the other transitions, and this spectrum far from the real one.", "Every transition is moved up by 1.55 eV, which makes the least direct gap 4.21 eV, as in HSE06. That is also its band gap, to within 0.02 eV.", "The transition across r²SCAN+rVV10's least direct gap, at the zone-boundary point k = (0, 0.5, −0.5), is weak: its Kane energy 2|p|²/m is 0.03 eV, as a mean over polarisations. That is summed over the 2 transitions within about 0.03 eV of the lowest. The first transition at that point whose mean Kane energy is 1 eV or more lies 1.71 eV higher. But absorption is strong just above that gap, so the transition across the least direct gap doesn't describe the edge.", "Some polarisation reaches 1 per μm at 4.21 eV, and at 5.35 eV all of them do, a spread of 1.14 eV. The first polarisation lies at 33° from b and the last at 22° from a, 72° apart.", "Up to 11 eV, the mean ε₂, smoothed by 0.1 eV, has 9 peaks, of which the lowest in energy and the most prominent are 0.82 at 4.4 eV, 4.6 at 5.9 eV, 3.8 at 7.0 eV and 5.1 at 9.7 eV.", "If this gap lies between the filled and the empty d levels of Fe, HSE06 may overstate it, since in pyrite it sets such levels over 1 eV farther apart than GW does (Zhang and Jiang, 2021, Front. Chem. 9, 747972). The onsets would then be too high, and the index too low."], "on_the_method": {"known_error": "In our test on pyrite, in which so large a shift was set by d levels, this method put the edge of absorption over 1 eV too high."}}, "run_times": {"this_property": ["HSE06 single point with band energies (54 atoms, 24 k-points, bands at 6 k-points): 61 s on 32 vCPUs (Intel Xeon).", "r²SCAN+rVV10 single point with independent-particle optics (54 atoms, 40 k-points, 20-point k-mesh for the optics, 225 bands, k·p interpolation between the k-points): 30 s on 16 vCPUs (AMD EPYC).", "r²SCAN+rVV10 single point with independent-particle optics (54 atoms, 40 k-points, 1 k-point for the optics, 84 empty bands): 46 s on 16 vCPUs (Intel Xeon).", "Together these used 53 vCPU-minutes."]}}